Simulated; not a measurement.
{"molecule": "CMe4", "what": "The cross section and rate for the ionisation of neopentane by electrons, with its polarisability, in the gas", "formula": "C5H12", "smiles": "CC(C)(C)C", "about": "Each species is calculated as one molecule in vacuum, in its lowest form found. Molecules are chosen to fill series, and some have never been made.", "series": ["The ions of alkanes, in the gas"], "method": {"structure": "The lowest form found of the neutral, a singlet, from starts that the learned potential OrbMol-v2 proposed. It was relaxed in ωB97X-D3(BJ), in PySCF.", "cross_section": "The binary-encounter-Bethe (BEB) model of Kim and Rudd (Phys. Rev. A 50, 3954), a formula with no fitted constant, on the binding and kinetic energies of Hartree–Fock orbitals from PySCF 2.15.1. Those are in def2-TZVP. The level with the largest share (100%) of the orbital that ωB97X-D3(BJ)'s ion lacks is moved to ωB97M-V's vertical ionisation energy, as is any that lies above that, and the others keep Hartree–Fock's energies, which are often too deep. The rates depend strongly on those levels, so they're rougher than the peak. It's the total over all the ions that a collision gives, but leaves out excitation followed by autoionisation. Orbitals of like energies are listed together.", "on_G₀W₀'s_levels": "The same sum, on ωB97X-D3(BJ)'s orbitals in that basis, with their binding energies from PySCF's G₀W₀ (density-fitted, by analytic continuation), and with no level moved. Each estimates a band of the photoelectron spectrum, without spin–orbit coupling, though beyond about 20 eV a real band often breaks up into satellites. Levels that DFT puts deeper than 40 eV only keep DFT's energies, and are marked so. A level's make-up is Löwdin's, in the free atoms' orbitals.", "dipole_and_polarisability": "ωB97M-V without its VV10 term, in PySCF, with all electrons in x2c-TZVPPall and diffuse functions. The polarisability is the electronic part alone, from the dipole in small static fields."}, "checks_against_measurements": ["On 13 measured peak cross sections of main-group molecules (etchants, CO2 and halides of Si, Ga, Ge and Sn), BEB on Hartree–Fock's levels is off by a mean of 1.54 Å² (20.6%), and it misses the limits that were set beforehand (20% in values, 50% in their differences, and 85% of those with the right sign). Its mean signed error is -9.8%, and its largest is 3.71 Å². Its differences between related molecules are 38% off, and 10 of the 11 that are clearly not zero have the right sign. On those 13, BEB on G₀W₀'s levels is off by 22.7%, and misses the limits too. On 7 more (alcohols, oxides of nitrogen and C2H2), which are too few to judge, the two are off by 12.5% and 20.6%, or 16.1% and 19.5% with a rough value for SiMe4.", "The rates, and the cross sections away from the peak, aren't checked.", "On 240 measured photoelectron bands up to 20 eV, of 50 small closed-shell molecules with no metal (matched in order), G₀W₀ is off by a mean of 0.24 eV (1.6%) and at most 1.0 eV, which passes the limit of 3% that was set beforehand. On 58 measured first bands of closed shells, many with heavy atoms, G₀W₀ is off by a mean of 0.15 eV (1.3%) and at most 0.5 eV, which passes the limit of 3% that was set beforehand. Radicals' aren't checked.", "On 16 measured polarisabilities (of hydrides, halides, three metallocenes and OsO4), ωB97M-V is off by a mean of 0.31 Å³ (3.6%), which passes the limit of 6% that was set beforehand, as do its trends. Its mean signed error is -2.2%, and its largest is 0.93 Å³. Its differences between related molecules are 11% off, and 23 of the 23 that are clearly not zero have the right sign."], "vertical_ionisation_energy_eV": {"ωB97M-V": 11.09, "PBE0-D3(BJ)": 10.88, "r²SCAN-D4": 10.67, "B2GP-PLYP-D3(BJ)": 11.18, "CCSD(T)": 11.41}, "Hartree–Fock_orbitals_[binding_eV,kinetic_eV,electrons]": [[12.3, 34.5, 6, "moved to the ionisation energy"], [13.8, 28.2, 6], [14.9, 25.6, 4], [16.5, 25.2, 6], [19.8, 34.8, 2], [25.1, 34.5, 6], [30.0, 34.4, 2], [305.2, 435.9, 10]], "BEB_cross_section_Å²": {"12 eV": 0.267, "15 eV": 1.41, "20 eV": 4.54, "30 eV": 9.25, "50 eV": 13.2, "70 eV": 14.0, "100 eV": 13.7, "200 eV": 10.8, "500 eV": 6.27, "1000 eV": 3.79}, "its_peak": {"eV": 74, "Å²": 14.1}, "BEB_rate_coefficient_for_Maxwellian_electrons_m³_per_s": {"kT = 2 eV": {"value": 2.1e-16, "with_the_methods'_highest_and_lowest_ionisation_energies": [1.8e-16, 2.6e-16]}, "kT = 3 eV": {"value": 2.1e-15, "with_the_methods'_highest_and_lowest_ionisation_energies": [1.9e-15, 2.4e-15]}, "kT = 5 eV": {"value": 1.6e-14, "with_the_methods'_highest_and_lowest_ionisation_energies": [1.5e-14, 1.7e-14]}, "kT = 10 eV": {"value": 9e-14, "with_the_methods'_highest_and_lowest_ionisation_energies": [8.8e-14, 9.5e-14]}}, "on_G₀W₀'s_levels": {"G₀W₀_levels_[binding_eV,kinetic_eV,electrons,make-up]": [[11.6, 35.2, 6, "74% C 2p, 23% H 1s"], [13.1, 29.0, 6, "56% C 2p, 42% H 1s"], [14.2, 26.1, 4, "61% C 2p, 35% H 1s"], [15.5, 25.8, 6, "67% C 2p, 27% H 1s"], [18.0, 35.7, 2, "40% C 2p, 30% H 1s"], [22.3, 35.3, 6, "47% C 2s, 33% H 1s"], [25.9, 35.1, 2, "66% C 2s"], [279.2, 435.5, 10, "99% C 1s", "DFT's"]], "BEB_cross_section_Å²": {"12 eV": 0.107, "15 eV": 1.43, "20 eV": 4.92, "30 eV": 10.0, "50 eV": 14.1, "70 eV": 15.0, "100 eV": 14.5, "200 eV": 11.4, "500 eV": 6.6, "1000 eV": 3.98}, "its_peak": {"eV": 73, "Å²": 15.0}, "BEB_rate_coefficient_for_Maxwellian_electrons_m³_per_s": {"kT = 2 eV": 2e-16, "kT = 3 eV": 2.1e-15, "kT = 5 eV": 1.7e-14, "kT = 10 eV": 9.7e-14}, "agreement": "Its first level, at 11.58 eV, is 4% above ωB97M-V's vertical ionisation energy. Its peak is 6% above that on Hartree–Fock's levels, and its rate at kT = 3 eV is 1% above theirs."}, "in_ωB97M-V": {"dipole_moment_D": 0.0, "mean_polarisability_Å³": 9.8}, "atoms_in_ωB97X-D3(BJ)_Å": "C 0.000 0.000 0.000; C -1.239 -0.889 0.186; C -1.607 -1.540 -1.154; C -2.414 -0.032 0.680; C -0.933 -1.982 1.220; H -0.191 0.796 -0.739; H 0.862 -0.590 -0.354; H 0.288 0.482 0.949; H -2.496 -2.186 -1.050; H -0.780 -2.163 -1.533; H -1.832 -0.777 -1.918; H -2.176 0.450 1.643; H -3.319 -0.645 0.823; H -2.656 0.763 -0.045; H -0.091 -2.614 0.892; H -0.664 -1.542 2.195; H -1.807 -2.637 1.375", "run_times": ["ωB97X-D3(BJ) relaxations of a neutral species, with its vibrations, and its single points in four functionals and with spin–orbit coupling, and its ions at that structure, its Hartree–Fock orbitals and its dipole in small fields, in PySCF (17 atoms): 421 s on 4 vCPUs (AMD EPYC).", "ωB97X-D3(BJ) single points of a neutral and its cation, with the neutral's Hartree–Fock orbitals and G0W0 levels, in PySCF (17 atoms): 47 s on 4 vCPUs (AMD EPYC)."]}